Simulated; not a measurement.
{"formula": "Cu3Ag", "space_group": "C2/m", "property": "Bader charges", "method": {"name": "r²SCAN, with Bader's analysis of the density", "program": "our DFT code", "known_error": "In our tests on over 100 crystals, our DFT code's and VASP's mean charges of an element differed by 0.01 e in the median, and by about 0.3 e at most, in perchlorates, where our DFT code's match a calculation with all the electrons."}, "notes": ["A Bader charge is not an oxidation state: in a salt it's usually smaller, and in an alloy it also counts how the atoms share the space.", "Our own script averages the atoms' charges, and gives any maximum of the density on a bond between two like atoms of a non-metal or metalloid to those atoms.", "Electrons between the atoms, as in an electride, count as an atom's unless the density has a maximum there."], "caution": "The crystal's structure or ground state is in some doubt; see the notes after the results.", "values": {"mean_charges_e": {"Cu": 0.06, "Ag": -0.17}, "mean_basin_volumes_Å3": {"Cu": 12.0, "Ag": 15.7}}, "structure": {"cell": {"a": 8.475, "b": 3.643, "c": 7.516, "beta": 116.76}, "sites": [["Cu", "4i", 0.1182, 0, 0.4406], ["Cu", "4i", 0.1317, 0, 0.9342], ["Cu", "4i", 0.3795, 0, 0.3211], ["Ag", "4i", 0.3734, 0, 0.8055]], "relaxed_in": "r²SCAN", "starting_structure": "a calculated one from the Open Quantum Materials Database"}, "ground_state": {"method": "r²SCAN", "program": "our DFT code", "energy_above_hull_meV_per_atom": 97, "magnetic_order": "none"}, "notes_on_the_results": {"notes": ["The remaining notes are on the crystal's structure and ground state.", "Another structure of this formula, one from OQMD in space group P4/nmm, lies 39 meV per atom below the crystal."]}, "run_times": {"this_property": ["Our DFT code, r²SCAN single point with Bader charges (8 atoms, 882 k-points): 17 s on 16 vCPUs (AMD EPYC)."]}}